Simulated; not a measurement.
{"formula": "Hf2SbTe2", "space_group": "R-3m", "property": "plasma frequency and Fermi velocity", "method": {"name": "r²SCAN+rVV10", "program": "The DFT code and BoltzTraP2 26.3.1", "known_error": "In our tests on 28 metals, its plasma frequencies missed the measured ones by 13% in the median and were mostly too high, most of all in the magnets Fe and FeSn, at 1.7 and 2.6 times the measured."}, "notes": ["BoltzTraP2 interpolated the bands from 198 irreducible k-points. The sums over the Fermi surface are at 300 K, without spin–orbit coupling. The plasma frequency is Drude's, unscreened. All electrons are taken to have one mean free path λ, which isn't calculated. Correlations that make electrons heavier are left out."], "structure": {"cell": {"a": 4.01, "c": 30.293}, "sites": [["Hf", "6c", 0, 0, 0.3897], ["Sb", "3a", 0, 0, 0], ["Te", "6c", 0, 0, 0.2203]], "relaxed_in": "r²SCAN+rVV10", "starting_structure": "a calculated one from the Alexandria database"}, "values": {"plasma_frequency_eV": 3.39, "rms_fermi_velocity_1e5_m_per_s": 6.19, "resistivity_times_mean_free_path_1e-16_ohm_m2": 26.9, "lowest_plasma_frequency_eV": 1.5, "highest_plasma_frequency_eV": 4.02, "resistivity_times_mean_free_path_along_best_axis_1e-16_ohm_m2": 19.3, "resistivity_times_mean_free_path_along_worst_axis_1e-16_ohm_m2": 131}, "ground_state": {"method": "r²SCAN+rVV10", "program": "dft", "energy_above_hull_meV_per_atom": 68, "magnetic_order": "none"}, "notes_on_the_results": {"notes": ["The plasma frequency is 4.02 eV in the ab plane and 1.50 along c, with a root mean square of 3.39. On their own k-mesh, these sums have 0.32 states per eV and atom at the Fermi level.", "The resistivity times λ is 19.3 × 10⁻¹⁶ Ω m² in the ab plane and 131 along c, with a harmonic mean of 26.9."]}, "run_times": {"this_property": ["r²SCAN+rVV10 single point with band energies (5 atoms, 392 k-points, bands at 72 k-points): 16 s on 4 vCPUs (Intel Xeon).", "r²SCAN+rVV10 single point with band energies, 2 runs (5 atoms, 392 k-points): 12 s (bands at 198 k-points) and 18 s (bands at 320 k-points) on 16 vCPUs (Intel Xeon).", "BoltzTraP2, band interpolation and Boltzmann transport, 2 runs (5 atoms, 6 bands): 3 s (198 irreducible k-points) and 4 s (72 irreducible k-points) on 4 vCPUs (AMD EPYC).", "Together these used 9.5 vCPU-minutes."]}}